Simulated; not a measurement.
{"formula": "Ti2NiAl", "space_group": "P4/mmm", "property": "optical response and colour of a metal", "method": {"name": "r²SCAN", "program": "dft", "known_error": "In our tests on 21 metals, its reflectance near 633 nm missed the measured one by 4 percentage points in the median, but by 19 to 28 in copper, TiN and AuAl₂, and in an earlier test by 38 in VN."}, "notes": ["The spectrum is that of independent particles, without local fields or spin–orbit coupling. The free electrons' damping isn't calculated, but taken as 0.1 eV. The transitions between bands are smeared by 0.1 eV, and their lifetimes, which would smooth peaks and dips, are left out.", "A reflectance is a flat surface's at normal incidence, and the colour is that of its mirror reflection in daylight. They and ε are means over polarisations. The film is free-standing and has that mean ε, and the sunlight is AM1.5G. The sphere is far smaller than the wavelength, and a value for a range is a mean over photon energy.", "These are the figures of the magnetic order that is given, and can change much with that order. The plasma energy and colour can be far off if the moments are false. Its magnetic order, with its orbitals, has less symmetry than the structure, and so adds to any difference between polarisations. Domains, or warmth, would average that part out.", "The lowest plasmon is taken as the first energy at which ε₁ rises through zero with an ε₂ under 2, or under 5 if that zero is sharp. The strongest peak of energy loss can lie far higher. Over 8 eV ε₁ often grazes zero, so the plasmon can be many eV wide, and another zero could have counted. Its energy hasn't been tested against measurement.", "The remaining notes are on the crystal's structure and ground state.", "r²SCAN can give a metal moments that are too large, or that the real one lacks, and can choose the wrong order."], "caution": "The crystal's structure or ground state is in some doubt; see the notes after the results.", "structure": {"cell": {"a": 2.765, "c": 7.705}, "sites": [["Ti", "2g", 0, 0, 0.2255], ["Ni", "1c", 0.5, 0.5, 0], ["Al", "1d", 0.5, 0.5, 0.5]], "relaxed_in": "r²SCAN", "starting_structure": "a calculated one from the Alexandria database"}, "values": {"unscreened_plasma_energy_of_free_electrons_eV": 3.66, "least_unscreened_plasma_energy_over_polarisations_eV": 2.81, "polarisation_of_plasmon_and_onset": "across c", "lowest_plasmon_eV": 15.66, "interband_onset_eV": null, "reflectance_percent": {"450 nm": 52, "550 nm": 55, "633 nm": 53, "650 nm": 52}, "permittivity_at_633_nm": {"ε1": 4.8, "ε2": 23}, "interband_ε2": {"0.5 eV": 59, "0.75 eV": 39, "1 eV": 40, "1.25 eV": 28, "1.5 eV": 25, "2 eV": 23, "3 eV": 18, "5 eV": 8.4}, "colour_CIELAB": {"L*": 78, "a*": -2, "b*": 1, "C*": 2}, "sunlight_absorbed_by_an_opaque_piece_percent": 43, "daylight_through_a_10_nm_film_percent": 19, "width_of_hyperbolic_range_eV": 0.0, "absorption_of_a_small_sphere_in_water_um2_per_um3": {"400 to 700 nm": 13, "700 to 1350 nm": 5.1}, "mean_interband_ε2_from_800_to_2500_nm": 36}, "ground_state": {"method": "r²SCAN", "program": "dft", "energy_above_hull_meV_per_atom": 86, "magnetic_order": "ferrimagnetic", "kind_of_order_is_decided_in_this_method": false}, "notes_on_the_results": {"notes": ["The free electrons' plasma energy is 3.66 eV (4.0 across c and 2.8 along c). The plasmon is given for light polarised across c, where the crystal conducts best. That polarisation's ε₁ first rises through zero at 0.70 eV, but with an ε₂ of 40 that is too damped to count as a plasmon. The lowest zero that is sharp, or has little loss, is the plasmon at 15.66 eV.", "For light polarised across c, the ε₂ of the transitions between bands is already over 1 at 0.3 eV, the lowest energy that is looked at, so no onset is given. A clear window, in which it stays under 1 just above the plasmon, is looked for only where the plasmon lies under 5 eV.", "At 633 nm, depending on the polarisation, it reflects 53% across c and 51% along c, a contrast of 2 points.", "The absorption of a small sphere of it in water has no strong, clear peak between 0.5 and 5 eV, but rises to 63 μm² per μm³ by 5 eV. The sphere's plasmon needs ε₁ near −3.5 and a small ε₂.", "From 2.66 eV to 3.88 eV, ε₁ is negative for one polarisation and positive for another, and that is the widest of several such stretches. But to count as hyperbolic it has to be larger in size than ε₂ in both, and no such range is 0.05 eV wide. Within that stretch it comes nearest at 3.04 eV, where ε is −5.2 + 20i across c and 3.5 + 13i along c.", "The remaining notes are on the crystal's structure and ground state.", "Another structure of this formula, one from Alexandria in space group I4/mmm, lies 62 meV per atom below the crystal.", "The magnetic order is undecided, since most of the net moment is that of Ni spins, alone or in chains or layers, on which the other spins' couplings largely cancel, and no order was obtained that differs only in that these alternate."]}, "run_times": {"this_property": ["r²SCAN single point with independent-particle optics (4 atoms, 3,468 k-points, 1,734-point k-mesh for the optics, 58 bands, k·p interpolation between the k-points, spin-polarised): 5.5 min on 4 vCPUs (Intel Xeon)."]}}